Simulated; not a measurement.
{"formula": "Ce2Zn17", "space_group": "R-3m", "property": "electric field gradients and quadrupole couplings", "method": {"name": "r²SCAN", "program": "dft", "known_error": "In our tests on 74 crystals, none a known magnet or with a U, 83 quadrupole couplings lay typically 10% from the measured ones, but small ones can be far off, and in four salts with nearly degenerate d orbitals Fe's Mössbauer splittings were mostly 1.6 to 3 times too large."}, "notes": ["The gradients are for atoms at rest. Vzz is the tensor's principal value of largest size. A coupling is the size of eQVzz/h, for the isotope's tabulated quadrupole moment Q (Stone, IAEA, INDC(NDS)-0833, 2021). A site's number counts its element's sites in the structure's order.", "Spin–orbit coupling is left out, which can move the gradients at and beside Ce. In our tests it moved some heavy elements' by next to nothing, and Bi's in Bi₂Se₃ by over half.", "The remaining notes are on the crystal's structure and ground state.", "r²SCAN leaves the 4f electron of trivalent Ce at the Fermi level, which can make an insulator a metal. A partly filled 4f shell has several states in r²SCAN, and a calculation can end in one that is up to 0.1 eV per atom above the lowest.", "r²SCAN can give a metal moments that are too large, or that the real one lacks, and can choose the wrong order."], "caution": "Some of these results are doubtful; see the notes after them.", "values": {"sites": {"Ce": {"Vzz_1e21_V_per_m2": null}, "Zn1": {"Vzz_1e21_V_per_m2": -2.81, "asymmetry": 0.04, "Vzz_axis": "along c (towards a neighbouring Zn)", "isotope": "67Zn", "quadrupole_coupling_size_MHz": 8.29, "highest_NQR_line_MHz": 2.49}, "Zn2": {"Vzz_1e21_V_per_m2": -1.7, "asymmetry": 0.48, "Vzz_axis": "at 45° to its shortest bond (to Zn)", "isotope": "67Zn", "quadrupole_coupling_size_MHz": 5.01, "highest_NQR_line_MHz": 1.44}, "Zn3": {"Vzz_1e21_V_per_m2": -3.58, "asymmetry": 0.5, "isotope": "67Zn", "quadrupole_coupling_size_MHz": 10.5, "highest_NQR_line_MHz": 3.03}, "Zn4": {"Vzz_1e21_V_per_m2": 1.44, "asymmetry": 0.31, "isotope": "67Zn", "quadrupole_coupling_size_MHz": 4.23, "highest_NQR_line_MHz": 1.25}}}, "structure": {"cell": {"a": 8.953, "c": 13.127}, "sites": [["Ce", "6c", 0, 0, 0.3366], ["Zn", "6c", 0, 0, 0.0987], ["Zn", "9d", 0.5, 0, 0.5], ["Zn", "18f", 0.291, 0, 0], ["Zn", "18h", 0.1637, 0.8363, 0.4878]], "relaxed_in": "r²SCAN", "starting_structure": "a measured one from the Crystallography Open Database"}, "ground_state": {"method": "r²SCAN", "program": "dft", "energy_above_hull_meV_per_atom": 0, "magnetic_order": "antiferromagnetic"}, "notes_on_the_results": {"notes": ["In 10²¹ V/m², Vzz comes out as −2.38 (asymmetry 0.50) at Ce. That isn't given as a value, since the f shell may be partly filled, and this calculation can't be relied on for which of its orbitals are filled.", "At Zn1, a coarser mesh of k-points changes the gradient by 7%.", "At Zn2, a coarser mesh of k-points changes the gradient by 8%.", "At Zn3, a coarser mesh of k-points changes the gradient by 6%.", "At Zn4, a coarser mesh of k-points changes the gradient by 8%.", "The gradients are those of the magnetic state, whose order, uneven filling of the orbitals or slight distortion can give a site a gradient or an asymmetry that the structure's symmetry forbids. Where it makes a site's atoms differ, the largest is given. Vzz runs from +1.35 to +1.44 at Zn4. An NQR line leaves out the hyperfine field of that order, which would split it."]}, "run_times": {"this_property": ["r²SCAN single point with electric field gradients, with its SCF unconverged (38 atoms, 192 k-points, spin-polarised): 11 min on 16 vCPUs (AMD EPYC).", "r²SCAN single point with electric field gradients (38 atoms, 192 k-points, spin-polarised): 5.5 min on 32 vCPUs (AMD EPYC).", "r²SCAN single point with electric field gradients, 2 runs (38 atoms, spin-polarised): 5.3 min (96 k-points) and 15 min (192 k-points) on 16 vCPUs (AMD EPYC).", "Together these used 11 vCPU-hours."]}}